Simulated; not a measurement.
{"formula": "CoAl3O6", "space_group": "R3", "property": "relaxed structure and formation energy", "method": {"name": "r²SCAN+U (U = 2.3 eV on Co)", "program": "dft", "known_error": "On oxides and halides with a U in our tests, it missed measured formation enthalpies by 0.03 eV per atom and volumes by 1% on average. Its competing phases and elements may have used any of our builds. Put on one zero, their energies agreed within 0.13 meV per atom in nine of ten, but about one magnetic run in fifty ended in another state."}, "notes": ["A learned potential took the relaxation's first steps, and DFT finished it. No distortion of lower symmetry was looked for, except any that an order of spins or orbitals brings, so the crystal may be unstable against one.", "The hull is built from a list of measured and predicted phases of these elements, in the same method. Most of those were relaxed by a learned potential and then loosely by DFT, which in a few left the potential's cell as it was.", "The energies of the metals with a U, and of O₂, F₂ and Cl₂, each have a shift that is fitted to measured formation enthalpies.", "A label such as Al1 counts that element's sites, in the structure's order.", "The formation energy is relative to Co's fitted energy, fcc Al and O₂'s fitted energy.", "Our list of phases has no other structure of this formula, so none was compared.", "In a compound of low-spin Fe, Co or Ni without moments, the gap in r²SCAN+U can be too wide as well as too narrow."], "structure": {"cell": {"a": 4.764, "c": 12.998}, "sites": [["Co", "3a", 0, 0, 0], ["Al", "3a", 0, 0, 0.199], ["Al", "3a", 0, 0, 0.4934], ["Al", "3a", 0, 0, 0.6947], ["O", "9b", 0.0267, 0.6692, 0.7626], ["O", "9b", 0.0315, 0.3612, 0.2616]], "relaxed_in": "r²SCAN+U (U = 2.3 eV on Co)", "before_relaxation": {"source": "a calculated one, made by putting other elements into a structure from the Materials Project or the Crystallography Open Database and relaxing it with the learned potential PET-OMat", "space_group": "R3", "cell": {"a": 4.816, "c": 13.1}, "sites": [["Co", "3a", 0, 0, 0], ["Al", "3a", 0, 0, 0.1994], ["Al", "3a", 0, 0, 0.4932], ["Al", "3a", 0, 0, 0.6952], ["O", "9b", 0.0272, 0.6693, 0.7629], ["O", "9b", 0.032, 0.3623, 0.2617]]}}, "values": {"formation_energy_eV_per_atom": -2.83, "energy_above_hull_meV_per_atom": 23, "band_gap_eV": 3.35, "gap_is_direct": false, "least_direct_gap_eV": 3.4, "density_g_per_cm3": 4.6, "volume_Å3_per_atom": 8.52, "magnetic_order": "none", "dimensions_of_bonding": 3, "is_polar": true, "nearest_neighbours_Å": {"Al–O": 1.84, "Co–O": 1.92}, "neighbours": {"Co": "6 O at 1.92 Å [CoO₆ octahedron, angles 83 to 98°]", "Al1": "6 O (3 at 1.84 and 3 at 1.99 Å) [AlO₆ octahedron, angles 79 to 102°]", "Al2": "6 O (3 at 1.86 and 3 at 1.96 Å) [AlO₆ octahedron, angles 80 to 101°]", "Al3": "6 O (3 at 1.86 and 3 at 1.94 Å) [AlO₆ octahedron, angles 80 to 99°]", "O1": "3 Al (2 at 1.86 and 1 at 1.99 Å) and 1 Co at 1.92 Å", "O2": "3 Al (1 at 1.84, 1 at 1.94 and 1 at 1.96 Å) and 1 Co at 1.92 Å"}, "shortest_distances_of_other_pairs_Å": {"Co–Al": 2.59, "Al–Al": 2.62}, "lowest_mixture_of_other_formulas": [{"formula": "Al2O3", "space_group": "R-3c", "share_of_atoms": 0.75, "formation_energy_eV_per_atom": -3.397, "structure_is_from": "the Materials Project"}, {"formula": "Co3O4", "space_group": "Fd-3m", "share_of_atoms": 0.233, "formation_energy_eV_per_atom": -1.309, "structure_is_from": "the Materials Project"}, {"formula": "O2", "share_of_atoms": 0.017}], "energy_above_that_mixture_meV_per_atom": 23}, "notes_on_the_results": {"notes": ["Through its 6 O, Co shares a face with 1 Al, edges with 3 Al, and corners with 9 Al. Through its 6 O, Al1 shares a face with 1 Co, edges with 3 Al, and corners with 3 Co and 6 Al (Al–O–Al 133°). Through its 6 O, Al2 shares a face with 1 Al, edges with 3 Al, and corners with 6 Co and 3 Al (Al–O–Al 121°). Through its 6 O, Al3 shares a face with 1 Al, edges with 3 Co, and corners with 9 Al (Al–O–Al 121 to 133°).", "This is the lowest state found from five collinear starts. With the two compared states relaxed and with the full k-points, this state lies 477 meV per Co below parallel spins.", "Occupations of the d shells' natural orbitals, out of 1 for each spin, with U = 2.3 eV on Co: Co, 1.00 × 3, 0.32 × 2 in both spins.", "A run that starts from free atoms' orbitals, with high parallel spins, ends instead in a metal with moments of 3.0 μB. That lies 144 meV per atom above the lowest state that a search of the orbitals finds, with both on a starting guess that a learned potential had relaxed and DFT hadn't.", "The band gap is indirect, from the zone-boundary point k = (0, 0.5, 1) to a point near k = (0.16, 0.18, 0.93). The least direct gap lies at a point near k = (0.14, 0.25, 0.88). Here k is in the reciprocal axes of the conventional cell."]}, "run_times": {"relaxation_and_ground_state": ["r²SCAN+U single point, 2 runs (10 atoms, 100 k-points, spin-polarised): 13 to 17 s each on 4 vCPUs.", "r²SCAN+U search for the lowest filling of the orbitals, 2 runs (10 atoms, 3×3×3 k-mesh, spin-polarised, light settings): 2.1 to 2.6 min each on 4 vCPUs (Intel Xeon 6975P-C).", "r²SCAN+U single point, 11 runs: from 5 s (10 atoms, 4×4×4 k-mesh, light settings) to 44 s (20 atoms, 108 k-points, spin-polarised, light settings) on 4 vCPUs, summing to 4.3 min.", "r²SCAN+U relaxation, 3 runs (10 atoms): from 5 s (100 k-points, 5 steps) to 76 s (5×5×5 k-mesh, spin-polarised, 3 steps) on 4 vCPUs, summing to 2.1 min.", "r²SCAN+U relaxation (10 atoms, 98 k-points, spin-polarised, 7 steps): 9 s on 16 vCPUs (AMD EPYC).", "r²SCAN+U single point with band energies, 3 runs (10 atoms, 448 k-points): from 11 s (bands at 60 k-points) to 19 s (bands at 146 k-points) on 4 vCPUs, summing to 46 s.", "Together these used 52 vCPU-minutes."]}}